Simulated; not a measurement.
{"step": "SiCl3F* → SiCl3* + F*", "face": "TaSi₂(10-12)", "about": "Part of a network of reactions for the thermal atomic layer deposition of TaSi2 on itself. The slab was cut from the crystal at rev-vdW-DF2's lattice (a = 4.800, c = 6.586 Å), and is 7.6 Å thick, with its lowest 52% of atoms held and Si outermost. In rev-vdW-DF2 it had the lowest surface energy of 24 endings of 6 low-index faces that aren't polar, each in its smallest cell, at chemical potentials midway between those of the film's equilibria with its two neighbouring solids. In rev-vdW-DF2's tests of this slab with Cl, CO and an adatom, a finer k-mesh than the energies' moved an energy of adsorption by up to 0.009 eV (0.6%), a wider cell (where the site was the same) by 0.01 eV (0.7%), and more held layers by 0.06 eV (3.8%), where the percentages are of those energies' mean size.", "method": "Plane-wave PAW DFT in our DFT code. rev-vdW-DF2 made the structures and vibrations, from starts that learned potentials proposed, and r²SCAN+rVV10, optB88-vdW and RPBE are single points on those structures. optB88-vdW is close kin to rev-vdW-DF2, so their agreement shows little, and RPBE has no dispersion, so it binds large fragments too weakly. A star marks what is adsorbed. Each fragment is alone in its cell on a clean face, where a film that grows is crowded and rough. Energies are electronic, with no zero-point energy unless they say so. The slab is Ta27Si60, with its lowest 45 atoms held, in a cell of 1.53 nm² by 25 Å, with a dipole correction. Its k-mesh is 2×2 shifted for structures and 3×3 shifted for energies, which are extrapolated from a Gaussian smearing of 0.2 eV. Each energy had a search for lower electronic states. rev-vdW-DF2's also tested for a magnet, and the other methods have spin only where it found one. Wavenumbers are with the slab held still, so by the reduced mass the stretch of a bond to one of its atoms is too low, by up to about half where that atom is much the lighter. Reactants and products are each at their lowest found, and apart, from runs that aren't among those timed here. For a metal complex that any cycle doses, a whole silane, H2, O2, O3 and N2O, that is only among the forms in which it lands from the gas. Free molecules and solids were relaxed in rev-vdW-DF2 too, in cells and meshes of their own, and each method has one cutoff for them and the slab. Atoms count as bonded within 1.22 times the sum of their covalent radii plus 0.1 Å, and hollows of different stacking aren't told apart.", "search": "The learned potential PET-MAD began 18 scans and 40 guesses with the bonds half made, and refined the lowest, which it also tried at 24 other places. Another learned potential climbed from 32 copies of the lowest tops. DFT tried 3 of the lowest paths, and a lower one may exist. Moves between sites and conformers are taken to be faster than the step. One calculator jumped between all these structures, which is the likely cause of any warning on its trajectory's energy.", "known_errors": ["Against 15 barriers of small molecules on Ru, Rh, Ir and NiAl, derived from measurements (three are those of functionals that match molecular beams, one of them RPBE), the mean absolute error was 0.41 eV (46% of the mean size) in rev-vdW-DF2, 0.50 (55%) in r²SCAN+rVV10, 0.35 (39%) in optB88-vdW and 0.16 (18%) in RPBE. On average rev-vdW-DF2 put the 7 from the gas 0.56 eV (77%) too low, the 5 splittings on the surface 0.29 eV (31%) too low and the 3 recombinations 0.28 eV (22%) too high. In rev-vdW-DF2, 29 differences between them of over 0.2 eV (0.87 on average) were 58% off, and 86% had the right sign. So rev-vdW-DF2 missed our pass mark (0.2 eV and 25%, with differences under 50% off and 85% right in sign). RPBE met it. Trends between faces are barely tested. No measured case had a halogen, a precursor or a large ligand, or was on Mo or a silicide.", "A random 162 steps were searched again on PET-MAD alone, about three times as hard and from another seed. In rev-vdW-DF2 its top was over 0.1 eV lower (about 14% of a typical barrier) in 24, and that much higher in 11. Only 10 of the lower ones were converged saddles that lead to the products, and those were at most 0.5 eV lower.", "As a test of the program alone, VASP made r²SCAN+rVV10 single points on the same structures for 1099 steps of smaller fragments without spin. Its barriers differed from our DFT code's by a mean 0.004 eV (0.6% of their mean size), and by at most 0.03."], "outcome": "The top is a saddle that was converged on DFT's forces, with a negative curvature along its mode. DFT relaxations from its two sides gave the structures before and after it. Those could stop at 0.05 eV/Å, so either may be a shelf and no true minimum. The saddle's mode hardly changes the reacting F–Si distance, so it's mainly another motion, such as a turn, a slide or an approach to the slab.", "top_above_the_reactants_eV": {"rev-vdW-DF2": 0.64, "r²SCAN+rVV10": 0.68, "optB88-vdW": 0.66, "RPBE": 0.88, "range": "0.24 eV, 34% of their mean size (0.04 eV without RPBE)"}, "top_above_the_free_molecule_eV": {"rev-vdW-DF2": 0.24, "r²SCAN+rVV10": 0.28, "optB88-vdW": 0.16, "RPBE": 1.1, "range": "0.94 eV, 211% of their mean size (0.12 eV without RPBE)", "signs": "agree"}, "reaction_energy_eV": {"rev-vdW-DF2": -0.46, "r²SCAN+rVV10": -0.35, "optB88-vdW": -0.41, "RPBE": -0.2, "range": "0.26 eV, 73% of their mean size (0.11 eV without RPBE)", "signs": "agree"}, "rates": {"about": "By transition-state theory, at kT/h over the highest in free energy of the top and the two sides, with no tunnelling, diffusion or count of equivalent paths. Where two fragments meet, a constant is per site, and is to be multiplied by both coverages. The adsorbate's atoms vibrate harmonically on a rigid slab, with imaginary modes and those under 50 cm⁻¹ raised to that, which understates the entropy of what is loosely bound.", "°C": [200, 300, 400], "forward": {"rev-vdW-DF2_zero_point_change_to_the_top_eV": -0.03, "rev-vdW-DF2_prefactor_over_the_top_at_300_°C_per_s": "5.9e+11", "log10_rate_constant_per_s": {"rev-vdW-DF2": [5.3, 6.5, 7.3], "r²SCAN+rVV10": [4.8, 6.1, 6.9], "optB88-vdW": [5.0, 6.2, 7.1], "RPBE": [2.8, 4.4, 5.5], "range": [2.5, 2.1, 1.8], "range_without_RPBE": [0.5, 0.4, 0.4]}}, "backward": {"rev-vdW-DF2_zero_point_change_to_the_top_eV": 0.0, "rev-vdW-DF2_prefactor_over_the_top_at_300_°C_per_s": "1.3e+12", "log10_rate_constant_per_s": {"rev-vdW-DF2": [0.4, 2.4, 3.9], "r²SCAN+rVV10": [1.1, 3.0, 4.3], "optB88-vdW": [0.6, 2.6, 4.0], "RPBE": [0.6, 2.6, 4.0], "range": [0.7, 0.6, 0.4], "range_without_RPBE": [0.7, 0.6, 0.4]}}, "from_the_gas": {"about": "Of an ideal gas that is trapped at every collision, and then either leaves or takes this step, on 15 sites a nm².", "collisions_per_site_and_s_at_10_Pa": [6500.0, 5900.0, 5500.0], "log10_chance_per_collision": {"rev-vdW-DF2": [-7.2, -6.5, -6.1], "r²SCAN+rVV10": [-7.6, -6.9, -6.4], "optB88-vdW": [-6.3, -5.8, -5.5], "RPBE": [-16.3, -14.1, -12.5], "range": [10.0, 8.3, 7.0], "range_without_RPBE": [1.3, 1.1, 0.9]}}}, "in_rev-vdW-DF2": {"apart": {"SiCl3F*": "no bond to the slab", "SiCl3*": "Si to 1 Ta", "F*": "F to 1 Si"}, "along_the_path": {"before": {"eV_against_the_top_on_the_structures_mesh": -0.53, "parting_F1–Si2_Å": 1.59, "bonded": "no bond to the slab"}, "top": {"eV_against_the_top_on_the_structures_mesh": 0.0, "parting_F1–Si2_Å": 1.74, "bonded": "F to 1 Ta; Si to 1 Si"}, "after": {"eV_against_the_top_on_the_structures_mesh": -0.58, "parting_F1–Si2_Å": 2.93, "bonded": "F to 1 Ta; Si to 1 Si"}}, "at_the_top": {"bonds_to_the_slab_Å": {"F1–Ta(s)": [2.3], "Si2–Si(s)": [2.55]}, "own_bonds_Å": {"F1–Si2": 1.74, "Si2–Cl3": 2.13, "Si2–Cl4": 2.09, "Si2–Cl5": 2.08}, "bader_charge_e": -0.45, "bader_charges_e": {"F1": -0.87, "Si2": 2.56, "Cl3": -0.7, "Cl4": -0.71, "Cl5": -0.72}, "work_function_eV": {"clean": 4.94, "with_it": 5.53}, "d_band_centre_of_the_bonded_atoms_when_clean_eV": 0.62, "largest_move_of_a_slab_atom_Å": 0.14, "wavenumbers_cm-1": "30i 25 44 60 90 103 140 154 213 234 318 383 476 513 540", "structure_Å": "F1 0.00 0.00 1.55; Si2 0.83 -1.30 2.38; Cl3 0.39 -3.36 2.69; Cl4 -0.04 -0.65 4.17; Cl5 2.82 -0.80 2.71; Ta(s) -0.41 -0.01 -0.71; Si(s) 1.24 -2.01 -0.03"}}, "notes": ["SiCl3F* is taken as it lands from the gas, with no full bond from its Si to the slab. A form with one may be much lower, and may be the one in which it lands on another face.", "In RPBE the reactant lies above the free molecule at this structure, so that method's rates here mean little."], "run_times": ["a search for a fragment's poses with the learned potential PET-MAD (92 atoms): 499 s on 16 vCPUs (AMD EPYC).", "a search for a step's saddles with the learned potential PET-MAD (92 atoms): 2,812 s on 16 vCPUs (AMD EPYC).", "rev-vdW-DF2 search for a saddle and its ends in our DFT code, with the learned potential PET-MAD choosing the steps, 2 runs (92 atoms): 954 to 1,251 s each on 16 vCPUs (AMD EPYC).", "rev-vdW-DF2 relaxation of a slab in our DFT code (87 atoms): 36 s on 16 vCPUs (AMD EPYC).", "rev-vdW-DF2 single point on a slab in our DFT code, with a search for lower electronic states, 3 runs (87 to 92 atoms): 24 to 468 s each on 16 vCPUs (AMD EPYC).", "r²SCAN+rVV10 single point on a slab in our DFT code, with a search for lower electronic states, 2 runs (87 to 92 atoms): 135 to 291 s each on 16 vCPUs (AMD EPYC).", "optB88-vdW single point on a slab in our DFT code, with a search for lower electronic states, 2 runs (87 to 92 atoms): 43 to 118 s each on 16 vCPUs (AMD EPYC).", "RPBE single point on a slab in our DFT code, with a search for lower electronic states, 2 runs (87 to 92 atoms): 48 to 77 s each on 16 vCPUs (AMD EPYC).", "searches for saddles and their ends with a learned potential, and not DFT (92 atoms): 32 s on one shared H100.", "rev-vdW-DF2 force constants of an adsorbate by finite differences in our DFT code (92 atoms): 703 s on 16 vCPUs (AMD EPYC)."]}